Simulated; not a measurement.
{"formula": "GdFeO3", "space_group": "Pnma", "property": "relaxed structure and ground state", "method": {"name": "r²SCAN+D3", "program": "dft", "in_general": "The crystal is relaxed with density functional theory in a plane-wave PAW code, using r²SCAN+D3, with spin. That is r²SCAN, a meta-GGA functional, with the D3(BJ) correction for dispersion forces. DFT starts from a learned potential's guess (PET-MAD or PET-OMat) where that lies near the starting structure, and from the starting structure too where the guess goes far. A few collinear magnetic orders are tried wherever a moment survives, and the relaxation keeps the starting symmetry unless such an order lowers it. All this is at 0 K, for perfectly ordered crystals, without zero-point energy, spin–orbit coupling or a Hubbard U. D3 adds an attraction between pairs of atoms, whose strength goes by their elements and their numbers of neighbours. It is used with Becke–Johnson damping and without its three-body term. D4 has one, but its pair terms differ too, since they depend on charges and have other fitted numbers. In the binding between layers, chains or molecules, that difference outweighed the triples in about half of 38 crystals that we compared. For some elements the pairs' strength can change abruptly with the number of neighbours, which put steps of up to 75 meV per atom in the energies of their measured crystals as we scaled the cells. Such steps turned up with Cr, Mn, Fe, Co, Ni, Ge, Mo, Tc, Ru, Pd, In, Sn, W, Re, Tl and Pb, though seldom with some of them."}, "notes": ["The dispersion term of r²SCAN+D3 can change abruptly with an atom's number of neighbours. As we scaled measured crystals' cells, this put steps of up to 43 meV per atom in the energies of some with Fe. We didn't check this crystal or its elements' references for such a step. One could make its cell and energy wrong."], "values": {"volume_Å3_per_atom": 11.37, "density_g_per_cm3": 7.63, "formation_energy_eV_per_atom": -2.795, "band_gap_eV": 1.66, "least_direct_gap_eV": 1.66, "magnetic_order": "antiferromagnetic", "net_spin_moment_μB_per_formula_unit": 0.0, "largest_atomic_spin_moment_μB": 6.85}, "structure": {"cell": {"a": 5.602, "b": 7.634, "c": 5.317}, "sites": [["Gd", "4c", 0.0651, 0.25, 0.4831], ["Fe", "4a", 0, 0, 0], ["O", "4c", 0.467, 0.25, 0.6024], ["O", "8d", 0.1985, 0.5531, 0.6964]], "relaxed_in": "r²SCAN+D3", "starting_structure": "a measured one from the Crystallography Open Database", "before_relaxation": {"space_group": "Pnma", "cell": {"a": 5.609, "b": 7.669, "c": 5.349}, "sites": [["Gd", "4c", 0.0629, 0.25, 0.4846], ["Fe", "4a", 0, 0, 0], ["O", "4c", 0.4569, 0.25, 0.6116], ["O", "8d", 0.1979, 0.5521, 0.696]]}}, "measured": ["Measured at an unlisted temperature: a = 5.609 Å, b = 7.669 Å and c = 5.349 Å (Blasco et al., Journal of Solid State Chemistry 179, 898, 2006; COD 1528359). The relaxed volume is 1.2% smaller. In the measured cell, the relaxed fractional coordinates put every atom within 0.08 Å of its measured place."], "notes_on_the_results": {"notes": ["Relaxed GdFeO₃: space group Pnma, 20 atoms in the primitive cell, 11.37 Å³ per atom, 7.63 g/cm³", "Neighbours: Gd has 8 O at 2.27 to 2.68 Å [1 more O at 3.16 Å]. Fe has 6 O (2 at 1.99, 2 at 2.00 and 2 at 2.03 Å) [FeO₆ octahedron]. O1 has 2 Fe at 1.99 Å (146° apart) and 2 Gd at 2.27 and 2.34 Å. O2 has 2 Fe at 2.00 and 2.03 Å (147° apart) and 3 Gd (1 at 2.31, 1 at 2.52 and 1 at 2.68 Å). The shortest Gd–Fe distance is 3.10 Å, Gd–Gd 3.74 Å and Fe–Fe 3.82 Å.", "Formation energy: −2.795 eV per atom, from ferromagnetic hcp Gd (space group P6_3/mmc), ferromagnetic bcc Fe (space group Im-3m) and O₂ molecules.", "Magnetism: undecided, since the lowest states are too close to rank with confidence. One has a net moment of 3.5 μB per formula unit, and the results here are for another, which is antiferromagnetic, with no net moment. Fe spins are opposed in all of the Fe–Fe pairs at 3.82 Å and in all at 3.86 Å. Gd spins are opposed in all of the Gd–Gd pairs at 3.74 Å and in all at 3.89 Å. The spins form (011) layers 1.2 Å apart, two up and two down. The pairs of Fe spins that O bridges at over 140° are Fe–O–Fe at 3.82 Å (146°) and 3.86 Å (147°), all opposed. The moments within atomic spheres, whose radii are about 0.4 of each atom's shortest bond and so grow with it, are Gd ±6.85, Fe ±3.79 μB.", "This is the lowest state found from 37 collinear starts. On the structure relaxed from parallel spins, rougher runs with fewer k-points give the states these energies in meV per Gd or Fe atom, by the share of pairs that are opposed: this order (all of Fe–Fe at 3.83 Å, all at 3.88 Å, all of Gd–Gd at 3.76 Å and all at 3.91 Å), −149; all of Fe–Fe at 3.83 Å, all at 3.88 Å, all of Gd–Gd at 3.76 Å and none at 3.91 Å, −149; all of Fe–Fe at 3.83 Å, all at 3.88 Å, half of Gd–Gd at 3.76 Å and half at 3.91 Å, −148; Fe opposed to Gd, −16.7; parallel, 0. With each relaxed and with the full k-points, this state lies 154 meV per Gd or Fe atom below parallel spins. The list leaves out further states, from −148 up. In the list, the state at 0 is a metal.", "Band gap (r²SCAN+D3): 1.66 eV, direct, at the zone-boundary point k = (0, 0.5, 0.5). Here k is in the reciprocal axes of the conventional cell."]}, "run_times": {"this_calculation": ["r²SCAN+D3 single point, 7 runs (20 atoms, spin-polarised): from 38 s to 1.9 min (both of those: 90 k-points, light settings) on 4 vCPUs, summing to 6.7 min.", "r²SCAN+D3 single point, 36 runs (spin-polarised): from 15 s (20 atoms, 90 k-points, light settings) to 2.1 min (20 atoms, 180 k-points) on 16 vCPUs, summing to 21 min.", "r²SCAN+D3 relaxation, 3 runs (20 atoms, spin-polarised): from 90 s (180 k-points, 6 steps) to 2.8 min (36 k-points, 6 steps) on 16 vCPUs, summing to 6.0 min.", "r²SCAN+D3 single point with band energies, 2 runs (20 atoms, 180 k-points, spin-polarised): 65 s (bands at 35 k-points) and 98 s (bands at 102 k-points) on 16 vCPUs (AMD EPYC).", "s-dftd3, D3 dispersion energies at several volumes (20 atoms): 1 s on 4 vCPUs (AMD EPYC).", "Together these used 8.5 vCPU-hours."]}}